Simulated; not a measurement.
{"formula": "CeCu3Mn4O12", "space_group": "Im-3", "property": "magnetic moments under pressure", "method": {"name": "r²SCAN+U (U = 1 eV on Ce and 1.7 eV on Mn), from cells of slightly less and more volume with the shape and atoms relaxed, at 0 K", "program": "dft", "known_error": "In our tests of r²SCAN on three strongly magnetic metals, the net moment's fall with pressure was within 12% of the measured one in two of them, but three times too small in YFe₂, and in 29 crystals whose d ln m/d ln V was 1 or more, another meta-GGA found no magnetic order in half, and typically differed by a factor of two in the rest."}, "notes": ["The remaining notes are on the crystal's structure and ground state.", "r²SCAN+U can choose the wrong magnetic order, or give one to a crystal that really has none."], "caution": "The crystal's structure or ground state is in some doubt; see the notes after the results.", "structure": {"cell": {"a": 7.323}, "sites": [["Ce", "2a", 0, 0, 0], ["Cu", "6b", 0, 0.5, 0.5], ["Mn", "8c", 0.25, 0.25, 0.25], ["O", "24g", 0, 0.1758, 0.2978]], "relaxed_in": "r²SCAN+U (U = 1 eV on Ce and 1.7 eV on Mn)", "starting_structure": "a calculated one from the Materials Project"}, "values": {"log_moment_slope_with_log_volume": 0.66, "hydrostatic_bulk_modulus_GPa": 213}, "ground_state": {"method": "r²SCAN+U", "program": "dft", "energy_above_hull_meV_per_atom": 0, "magnetic_order": "ferrimagnetic"}, "notes_on_the_results": {"notes": ["With 2% less and more volume (steps of 0.02 in ln V), and the shape and atoms relaxed, in the same magnetic order, the pressure changes by +4.45 and −4.05 GPa, which is a bulk modulus of 213 GPa.", "The integral of the spin density's size, which is 0.90 μB per atom, changes by −1.28% when squeezed and by +1.36% when stretched, so d ln m/d ln V is 0.66. The net moment doesn't change.", "The remaining notes are on the crystal's structure and ground state.", "The Mn ions lie on a symmetry axis and, by a rough count from the net moment, may have their d level partly filled, and no run started from a Jahn–Teller distortion that alternates from ion to ion. So r²SCAN+U could have missed a gap that needs such a distortion, or an order of the orbitals or charges.", "The crystal comes out as a metal with its U, which suits insulators: a U favours moments, and an order of charges or orbitals that would open a gap can be missed."]}, "run_times": {"this_property": ["r²SCAN+U relaxation in a fixed cell, 3 runs (20 atoms, 8×8×8 k-mesh, spin-polarised): from 71 s (2 steps) to 97 s (4 steps) on 16 vCPUs (AMD EPYC), summing to 4.4 min."]}}